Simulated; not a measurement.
{"formula": "BaPbF6", "space_group": "R-3", "property": "point defect", "of": {"defect": "K on Ba's site"}, "method": {"name": "r²SCAN supercell at one k-point, searched from several starting structures in PBEsol, corrected for its size, and set against HSE06's band edges", "program": "VASP 6.6.1, with our DFT code for the band edges and the permittivity, and pydefect 0.10.1 for the correction", "known_error": "Twenty-four acceptors' levels were 0.26 eV from measured ones on average, and mostly too deep; formation energies were 0.5 eV off for Schottky and Frenkel pairs, nearly all in halides, and a like calculation of neutral oxygen vacancies was 0.8 eV off."}, "notes": ["Charges from +1 to −1 were calculated, in a supercell of 64 atoms whose images lie 10.0 Å apart. There, at one mean-value k-point, away from Γ, VASP relaxed eight defect structures with PBEsol, and then, with r²SCAN, the best at each charge that the defect held. A relaxation stops, often at its first step in the second functional, once it is predicted to gain under 4 meV more in the first or 8 meV in the second, and that gain is counted. One that runs out of steps may have up to 50 meV left. The size correction (after Kumagai and Oba) uses a static permittivity of 9.2 to 9.9 by axis.", "Only the nearest neighbours are listed, so longer bonds may be left out.", "The remaining notes are on the crystal's structure and ground state.", "The gap of a halide in r²SCAN is typically 25 to 35% too narrow, by our tests."], "caution": "Some of these results are doubtful; see the notes after them.", "structure": {"cell": {"a": 7.449, "c": 7.517}, "sites": [["Ba", "3a", 0, 0, 0], ["Pb", "3b", 0, 0, 0.5], ["F", "18f", 0.059, 0.2379, 0.6768]], "relaxed_in": "r²SCAN", "starting_structure": "a calculated one from the Materials Cloud three-dimensional crystals database, as copied in the data set Massive Atomic Diversity"}, "values": {"stable_charges": null, "transition_levels": null, "formation_energy_with_fermi_level_at_valence_band_top_eV": null, "formation_energy_with_fermi_level_in_mid_gap_eV": null}, "ground_state": {"method": "r²SCAN", "program": "our DFT code", "energy_above_hull_meV_per_atom": 0, "magnetic_order": "none"}, "notes_on_the_results": {"notes": ["The band edges are HSE06's, by our DFT code, 5.4 eV apart. Aligned by the mean electrostatic potential, HSE06's valence-band top lies 0.98 eV below r²SCAN's, and its conduction-band bottom 0.37 eV above r²SCAN's, whose gap is 4.01 eV with the supercell's settings. These values leave out spin–orbit coupling, which widens the ground state's gap by 0.02 eV. Unless it is said below, a deep level stays put while those edges move, so its depth changes by that edge's shift.", "The defect's levels aren't settled, since at a charge of +1 the whole cell rearranged. Started from the same rearrangement, the perfect supercell gains nothing that matters in PBEsol, so the rearrangement is the defect's own, and reaches too far for this cell.", "The study goes on without counting those runs of the defect, so none of the numbers below is settled. That leaves no calculated state at a charge of +1, though one there may be stable. It may lie far lower, so any formation energy below may be far too high, and any charge beyond those that were calculated is a guess. As the Fermi level rises through the gap, the defect's charge goes from 0 to −1. (0/−1) lies 1.93 eV above the valence-band top and 3.43 eV below the conduction-band bottom: its hole traps itself on a single F (one with 1 Ba, 1 K and 1 Pb neighbours). That comes from the closed shell's own orbital, counted from the band edge, which avoids the self-interaction that spreads such a carrier. This level moves with that edge, so HSE06's shift is no part of its depth.", "At a charge of −1, it has 12 F at 2.85 to 3.01 Å, where Ba had 12 F at 2.80 to 2.91 Å. At a charge of 0 the defect has the trapped hole. 89% of its orbital is on one F. The F's bond to Pb, of 2.07 Å, lengthens by 0.35 Å, its bond to Ba, of 2.76 Å, lengthens by 0.14 Å, and its bond to K, of 3.00 Å, lengthens by 0.06 Å.", "Formation energy, not settled: 0.70 eV with the Fermi level in mid-gap (1.45 eV at the valence-band top and −1.98 eV at the conduction-band bottom), under the conditions of growth that favour the defect most, with chemical potentials, counted from the elements at 0 K, of −5.76 eV for K and −11.23 eV for Ba, in equilibrium with F₂ gas at 1000 K and 1 bar and solid KPbF₅ (structure by analogy). Where the energy is below zero, the defect would form until it had moved the Fermi level.", "At a charge of 0 the defect can capture an electron from the conduction-band bottom, which frees 3.43 eV. Its luminescence isn't settled, since its levels aren't, so these numbers are only for information. The atoms then move, by 6.5 amu^½ Å in mass-weighted distance, and give 1.99 eV to phonons, so the emission peaks at 1.45 eV. Of that relaxation, 0.56 eV is the correction for the cell's size, mostly for the ions' polarisation beyond it. The motion and its forces are only those within the cell. By the forces that set off that motion, the phonons' mean energy is 30 meV, and so the Huang–Rhys factor is 67. That makes the band 0.57 eV wide at half its height in the cold, and 0.79 eV at 300 K. The two states' parabolas cross 0.26 eV up, which is the classical barrier to capture without light. Any error in HSE06's gap passes into these energies.", "At a charge of +1 at least one starting structure didn't settle, or rearranged the whole cell, and is left out.", "These further numbers aren't settled. A state at a charge of +1 isn't counted, since the whole cell rearranged. If it is counted, then by r²SCAN's own states, at +1 and −1, without the trapped one, (+1/−1) lies 1.03 eV above the valence-band top."]}, "run_times": {"this_property": ["Our DFT code, r²SCAN single point (8 atoms, 81 k-points): 6 s on 4 vCPUs (AMD EPYC).", "Our DFT code, HSE06 single point with band energies (8 atoms, 54 k-points, bands at 2 k-points): 19 s on 16 vCPUs (AMD EPYC).", "Our DFT code, r²SCAN single point with band energies (8 atoms, 160 k-points, bands at 4 k-points): 8 s on 4 vCPUs (AMD EPYC).", "Our DFT code, r²SCAN DFPT Γ-point phonons, permittivity and Born charges with their ground state (8 atoms, 81 k-points, further k-points of its own for the field's response): 16 s on 16 vCPUs (AMD EPYC).", "pydefect, finite-size charge corrections, 15 runs: 2 to 3 s each on 4 vCPUs (Intel Xeon), summing to 33 s.", "Its runs, timed or not, include those on the perfect crystal, and any on an element, but not those behind its hull of competing phases."]}}